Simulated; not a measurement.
{"formula": "PrAl2Si2", "space_group": "P-3m1", "property": "plasma frequency and Fermi velocity", "method": {"name": "r²SCAN", "program": "Our DFT code and BoltzTraP2 26.3.1", "known_error": "In our tests on 28 metals, its plasma frequencies missed the measured ones by 13% in the median and were mostly too high, most of all in the magnets Fe and FeSn, at 1.7 and 2.6 times the measured."}, "notes": ["BoltzTraP2 interpolated the bands from 619 irreducible k-points. The sums over the Fermi surface are at 300 K, without spin–orbit coupling. The plasma frequency is Drude's, unscreened. All electrons are taken to have one mean free path λ, which isn't calculated. Correlations that make electrons heavier are left out.", "The remaining notes are on the crystal's structure and ground state.", "Pr is calculated as trivalent, with its 4f electrons held in the core, so their moment and levels are left out. Its PAW file is pslibrary's, regenerated with an added f projector that was set by agreement with VASP."], "structure": {"cell": {"a": 4.218, "c": 6.92}, "sites": [["Pr", "1a", 0, 0, 0], ["Al", "2d", "1/3", "2/3", 0.3627], ["Si", "2d", "1/3", "2/3", 0.7276]], "relaxed_in": "r²SCAN", "starting_structure": "a calculated one from the Materials Project"}, "values": {"plasma_frequency_eV": 4.48, "rms_fermi_velocity_1e5_m_per_s": 7.01, "resistivity_times_mean_free_path_1e-16_ohm_m2": 18.3, "lowest_plasma_frequency_eV": 1.91, "highest_plasma_frequency_eV": 5.32, "resistivity_times_mean_free_path_along_best_axis_1e-16_ohm_m2": 13.2, "resistivity_times_mean_free_path_along_worst_axis_1e-16_ohm_m2": 80.0}, "ground_state": {"method": "r²SCAN", "program": "our DFT code", "energy_above_hull_meV_per_atom": 7, "magnetic_order_without_4f_moments": "none"}, "notes_on_the_results": {"notes": ["The plasma frequency is 5.32 eV in the ab plane and 1.91 along c, with a root mean square of 4.48. On their own k-mesh, these sums have 0.33 states per eV and atom at the Fermi level.", "The resistivity times λ is 13.2 × 10⁻¹⁶ Ω m² in the ab plane and 80.0 along c, with a harmonic mean of 18.3."]}, "run_times": {"this_property": ["Our DFT code, r²SCAN single point with band energies, 4 runs (5 atoms, 450 k-points): from 10 s (bands at 94 k-points) to 14 s (bands at 320 k-points) on 4 vCPUs (AMD EPYC), summing to 49 s.", "Our DFT code, r²SCAN single point with band energies (5 atoms, 450 k-points, bands at 619 k-points): 6 s on 16 vCPUs (AMD EPYC).", "BoltzTraP2, band interpolation and Boltzmann transport, 3 runs (5 atoms, 5 bands): from 8 s (231 irreducible k-points) to 14 s (619 irreducible k-points) on 4 vCPUs (AMD EPYC), summing to 32 s.", "Together these used 7.0 vCPU-minutes."]}}